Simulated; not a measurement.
{"formula": "Co2TiSi", "space_group": "Fm-3m", "property": "relaxed structure and ground state", "method": {"name": "vdW-DF3-opt2", "program": "VASP 6.6.1", "in_general": "The crystal is relaxed with density functional theory in VASP, a plane-wave PAW code, using vdW-DF3-opt2, a nonlocal van der Waals functional, with spin. DFT starts from a learned potential's guess (PET-MAD or PET-OMat) where that lies near the starting structure, and from the starting structure too where the guess goes far. A few collinear magnetic orders are tried wherever a moment survives, and the relaxation keeps the starting symmetry unless such an order lowers it. All this is at 0 K, for perfectly ordered crystals, without zero-point energy, spin–orbit coupling or a Hubbard U. VASP gives the energies, forces and stresses, and our own optimiser moves the atoms and the cell, with the stress corrected for the finite cutoff.", "caveats": ["This functional's exchange is a GGA's, which makes a magnetic insulator's gap far too narrow, or closes it. In our test rev-vdW-DF2 gave NiCl₂ 1.0 eV, where HSE06 gave 4.2."]}, "notes": ["This functional's exchange is a GGA's, which makes a magnetic insulator's gap far too narrow, or closes it. In our test rev-vdW-DF2 gave NiCl₂ 1.0 eV, where HSE06 gave 4.2."], "values": {"volume_Å3_per_atom": 11.66, "density_g_per_cm3": 6.9, "formation_energy_eV_per_atom": -0.677, "band_gap_eV": 0.0, "magnetic_order": "ferromagnetic", "net_spin_moment_μB_per_formula_unit": 1.98, "largest_atomic_spin_moment_μB": 0.99}, "structure": {"cell": {"a": 5.714}, "sites": [["Co", "8c", 0.25, 0.25, 0.25], ["Ti", "4a", 0, 0, 0], ["Si", "4b", 0.5, 0.5, 0.5]], "relaxed_in": "vdW-DF3-opt2", "starting_structure": "a calculated one from the Materials Project", "before_relaxation": {"space_group": "Fm-3m", "cell": {"a": 5.716}, "sites": [["Co", "8c", 0.25, 0.25, 0.25], ["Ti", "4a", 0, 0, 0], ["Si", "4b", 0.5, 0.5, 0.5]]}}, "notes_on_the_results": {"notes": ["Relaxed Co₂TiSi: space group Fm-3m, 4 atoms in the primitive cell, 11.66 Å³ per atom, 6.90 g/cm³", "Neighbours: Co has 4 Ti at 2.47 Å, 4 Si at 2.47 Å and 6 Co at 2.86 Å. Ti has 8 Co at 2.47 Å and 6 Si at 2.86 Å. Si has 8 Co at 2.47 Å and 6 Ti at 2.86 Å.", "Formation energy: −0.677 eV per atom, from ferromagnetic hcp Co (space group P6_3/mmc), ω-Ti (space group P6/mmm; vdW-DF3-opt2 puts this form 12 meV per atom lower than hcp Ti) and Si (space group Fd-3m).", "Magnetism: ferromagnetic, with a net moment of 1.98 μB per formula unit (μ₀M = 0.495 T). The moments within atomic spheres, whose radii are about 0.4 of each atom's shortest bond and so grow with it, are Co 0.99 μB.", "This is the lowest state found from eight collinear starts. On the structure relaxed from parallel spins, rougher runs with fewer k-points give the states these energies in meV per Co, by the share of Co–Co pairs that are opposed: parallel, 0; 1/6 at 2.86 Å, +34; half at 2.86 Å (0.6 μB on Co), +46; half at 2.86 Å (0.4 μB on Co), +61; 1/3 at 2.86 Å (0.5 μB on Co), +62. An order that turns over less often, as with two layers up and two down, or unevenly, as with one spin in four, lies closer to parallel spins, at +26 meV per Co with the full k-points, but isn't counted as the best other state. At least one more order whose period is longer than the shortest in its direction lies closer too, and isn't counted either. The list leaves out further states, from +63 up.", "Band gap (vdW-DF3-opt2): none, so it is a metal. The density of states at the Fermi level, averaged over about 0.1 eV, is 0.32 per eV per atom. Its spin polarisation is 65%, in favour of the majority spin. It is a half-metal: the minority spin has a gap of 0.68 eV, with the Fermi level 0.63 eV above the gap's lower edge. But the average reaches an edge of that gap, so the polarisation isn't a half-metal's 100% in the other spin, and the crystal may only be near one."]}, "run_times": {"this_calculation": ["VASP, vdW-DF3-opt2 single point, 8 runs (light settings): from 27 s (4 atoms, 8×8×8 k-mesh) to 1.9 min (8 atoms, 256 k-points, spin-polarised) on 16 vCPUs, summing to 10 min.", "VASP, vdW-DF3-opt2 single point, 2 runs (16 atoms, spin-polarised): 3.3 min (128 k-points, light settings) and 7.0 min (256 k-points) on 32 vCPUs (Intel Xeon).", "The learned potential PET-OMat, finite-difference Hessian to precondition DFT's relaxation, 9 runs: from 7 s (4 atoms) to 10 s (8 atoms) on 4 vCPUs (AMD EPYC), summing to 76 s.", "VASP, vdW-DF3-opt2 relaxation, 8 runs: from 70 s (4 atoms, 432 k-points, 3 steps) to 18 min (8 atoms, 216 k-points, spin-polarised, 8 steps) on 16 vCPUs, summing to 68 min.", "VASP, vdW-DF3-opt2 relaxation (16 atoms, 128 k-points, spin-polarised, 5 steps): 19 min on 32 vCPUs (AMD EPYC).", "VASP, vdW-DF3-opt2 single point with band energies (4 atoms, 13×13×13 k-mesh, bands at 107 k-points, spin-polarised): 2.0 min on 16 vCPUs (Intel Xeon).", "Together these used 37 vCPU-hours."]}}